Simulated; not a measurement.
{"material": "GeBi₂Te₄ on MoSeTe", "family": "stacked monolayers of unlike semiconductors", "design": {"first": "MoSeTe", "second": "GeBi2Te4"}, "what": "The band offsets of one monolayer on another. The barrier for an electron is the second sheet's conduction edge less the first's, and for a hole the first's valence edge less the second's. Where a sheet's two faces are of different elements, the one named last faces the other sheet. A polar sheet's free structure may be given either way up. No sheet's stability was tested. Structures are Cartesian, in Å.", "method": "The programs are VASP 6.6.1 (our patched build r9) and our DFT code, both without spin polarisation. Each free sheet is relaxed in r²SCAN+rVV10 in VASP, within its structure type, after a rough relaxation in PBEsol. Its band edges against the vacuum are from HSE06 in VASP, plus a shift by spin–orbit coupling. Its r²SCAN edges, which are given for comparison, are also VASP's, without the coupling. For MoSeTe, the spin–orbit shift is from r²SCAN in VASP. The rise in the vacuum level across MoSeTe is from HSE06 in VASP, without the coupling. For GeBi₂Te₄, the spin–orbit shift is the difference between HSE06's bands with and without the coupling, in our DFT code. That sheet's bands are then interpolated onto a finer k-mesh, with the help of r²SCAN's bands with the coupling, also from our DFT code. A slightly strained common cell gives the spacing, the binding and the dipole that joining makes, which is added to the offsets. The stack is relaxed in r²SCAN+rVV10 in VASP, with no dipole correction. Its binding and dipole are from single points in r²SCAN+rVV10 in our DFT code, with a dipole correction and without spin–orbit coupling. The common cell stands for a twisted or incommensurate stack, on which the spacing and binding depend. The sheets' mixing of states and screening of each other are left out, as are excitons, and an alloy is one ordered cell. The check against measurements used only VASP, with spin–orbit shifts from r²SCAN, so the steps in our DFT code are untested against measurement.", "check_against_measurements": {"summary": "No barrier for electrons was scored against a measurement in this family. Five between dichalcogenides of Mo, W or Pt were missed by 0.07 eV on average (Baranowski 2017, Li 2021, Catanzaro 2023, Zhao 2024, Zhang 2025). The one that was found for another sheet, from MoS₂ into BN, is converted from two measurements for holes that disagree (Xing 2020, Huberich 2026), and the calculation is 1.3 eV under their mean. The barrier for holes failed its check, mostly through doubtful measurements that it missed by up to 2.8 eV, as from WSe₂ into SnS₂ (Zribi 2019). It was 0.4 to 0.5 eV too small into BN from three dichalcogenides (Ulstrup 2019, Sushko 2020, Magorrian 2022), and 0.4 too large from MoSe₂ into PbI₂ (Xiao 2020). From WS₂ into GaS it is 0.97 eV, against 0.58 for stoichiometric GaS and 0.92 for a sulphur-poor film (Lu 2021). The least change below is a guess from those misses. No binding energy was checked.", "properties": {"barrier for electrons": {"bar": "unchecked", "least_change_taken_as_resolved": "0.6 eV"}}, "failed": {"barrier for holes": "an error in a change of 1.12 eV, against a bar of 0.35 and 1.07 for predicting no change, mostly through three doubtful measurements among nine"}}, "caution": "Some of these results are doubtful; see the notes after them.", "first": {"name": "MoSeTe", "formula": "MoTeSe", "structure_type": "trigonal prisms, like MoS₂", "edges_against_the_facing_vacuum_eV": {"r2SCAN": {"valence": -4.926, "conduction": -3.547}, "HSE06": {"valence": -5.104, "conduction": -3.388}, "HSE06_with_spin_orbit_shift": {"valence": -4.988, "conduction": -3.395}}, "edges_in_this_cell's_zone": ["K", "K"], "gap_eV": 1.592, "least_direct_gap_eV": 1.592, "vacuum_rise_from_far_to_facing_side_eV": -0.82, "before_relaxing": {"symbols": ["Se", "Mo", "Te"], "cell": [[3.3536, 0.0, 0.0], [-1.6768, 2.904303, 0.0], [0.0, 0.0, 17.613473]], "positions": [[-0.0, 1.936202, 7.0], [0.0, 0.0, 8.674731], [-0.0, 1.936202, 10.613473]]}, "relaxed": {"symbols": ["Se", "Mo", "Te"], "cell": [[3.423682, 0.0, 0.0], [-1.711841, 2.964995, 0.0], [0.0, 0.0, 17.458476]], "positions": [[-0.0, 1.976664, 7.0], [-0.0, 0.0, 8.606471], [-0.0, 1.976664, 10.458476]]}}, "second": {"name": "GeBi2Te4", "formula": "GeBi2Te4", "structure_type": "seven planes, like GeBi₂Te₄", "edges_against_the_facing_vacuum_eV": {"r2SCAN": {"valence": -5.325, "conduction": -4.1}, "HSE06": {"valence": -5.469, "conduction": -4.064}, "HSE06_with_spin_orbit_shift": {"valence": -5.32, "conduction": -4.788}}, "edges_in_this_cell's_zone": ["0.39 Å⁻¹ from Γ", "Γ"], "gap_eV": 0.532, "least_direct_gap_eV": 0.641, "vacuum_rise_from_far_to_facing_side_eV": -0.0, "before_relaxing": {"symbols": ["Ge", "Te", "Te", "Bi", "Bi", "Te", "Te"], "cell": [[4.359044, 0.0, 0.0], [-2.179522, 3.775043, 0.0], [0.0, 0.0, 25.003277]], "positions": [[0.0, -0.0, 12.501639], [0.0, 2.516695, 10.839221], [2.179522, 1.258348, 14.164056], [2.179522, 1.258348, 8.738239], [0.0, 2.516695, 16.265038], [0.0, -0.0, 7.0], [0.0, -0.0, 18.003277]]}, "relaxed": {"symbols": ["Ge", "Te", "Te", "Bi", "Bi", "Te", "Te"], "cell": [[4.322099, 0.0, 0.0], [-2.161049, 3.743047, 0.0], [0.0, 0.0, 25.002492]], "positions": [[0.0, 0.0, 12.501247], [0.0, 2.495365, 10.846058], [2.161049, 1.247682, 14.156435], [2.161049, 1.247682, 8.742916], [-0.0, 2.495365, 16.259577], [0.0, 0.0, 7.000001], [0.0, 0.0, 18.002493]]}}, "alignment": "type II, with electrons in GeBi₂Te₄ and holes in MoSeTe, 0.29 eV apart", "barriers_from_first_into_second_eV": {"electron": -1.303, "hole": 0.243}, "stack": {"principal_strains": [[-0.0226, -0.0226], [0.0242, 0.0242]], "spacing_A": 3.84, "rigid_binding_meV_per_A2": 15.53, "rise_of_second_sheet_by_the_dipole_eV": 0.089, "before_relaxing": {"symbols": ["Se", "Mo", "Te", "Se", "Mo", "Te", "Se", "Mo", "Te", "Se", "Mo", "Te", "Se", "Mo", "Te", "Se", "Mo", "Te", "Se", "Mo", "Te", "Ge", "Te", "Te", "Bi", "Bi", "Te", "Te", "Ge", "Te", "Te", "Bi", "Bi", "Te", "Te", "Ge", "Te", "Te", "Bi", "Bi", "Te", "Te", "Ge", "Te", "Te", "Bi", "Bi", "Te", "Te"], "cell": [[8.853623, 0.0, 0.0], [-4.426812, 7.667464, 0.0], [0.0, 0.0, 32.042968]], "positions": [[3.794409, 0.730235, 7.0], [5.691615, 1.095352, 8.606471], [3.794409, 0.730235, 10.458476], [3.162008, 4.016291, 7.0], [5.059213, 4.381408, 8.606471], [3.162008, 4.016291, 10.458476], [0.632401, 1.825587, 7.0], [2.529607, 2.190704, 8.606471], [0.632401, 1.825587, 10.458476], [2.529606, 7.302347, 7.0], [0.0, 0.0, 8.606471], [2.529606, 7.302347, 10.458476], [-1e-06, 5.111643, 7.0], [1.897205, 5.47676, 8.606471], [-1e-06, 5.111643, 10.458476], [6.324016, 2.920939, 7.0], [-0.632402, 3.286056, 8.606471], [6.324016, 2.920939, 10.458476], [-3.162009, 6.206995, 7.0], [-1.264803, 6.572112, 8.606471], [-3.162009, 6.206995, 10.458476], [-1.903406, 4.003732, 19.541722], [0.31, 2.725822, 21.196911], [6.950218, 1.447911, 17.886534], [6.950218, 1.447911, 23.300053], [0.31, 2.725822, 15.783392], [-1.903406, 4.003732, 25.042968], [-1.903406, 4.003732, 14.040476], [2.523406, 4.003732, 19.541722], [4.736812, 2.725822, 21.196911], [2.523406, 1.447911, 17.886534], [2.523406, 1.447911, 23.300053], [4.736812, 2.725822, 15.783392], [2.523406, 4.003732, 25.042968], [2.523406, 4.003732, 14.040476], [0.31, 0.17, 19.541722], [-1.903405, 6.559554, 21.196911], [4.736812, 5.281644, 17.886534], [4.736812, 5.281644, 23.300053], [-1.903405, 6.559554, 15.783392], [0.31, 0.17, 25.042968], [0.31, 0.17, 14.040476], [4.736812, 0.17, 19.541722], [2.523406, 6.559554, 21.196911], [0.31, 5.281644, 17.886534], [0.31, 5.281644, 23.300053], [2.523406, 6.559554, 15.783392], [4.736812, 0.17, 25.042968], [4.736812, 0.17, 14.040476]]}, "relaxed": {"symbols": ["Se", "Mo", "Te", "Se", "Mo", "Te", "Se", "Mo", "Te", "Se", "Mo", "Te", "Se", "Mo", "Te", "Se", "Mo", "Te", "Se", "Mo", "Te", "Ge", "Te", "Te", "Bi", "Bi", "Te", "Te", "Ge", "Te", "Te", "Bi", "Bi", "Te", "Te", "Ge", "Te", "Te", "Bi", "Bi", "Te", "Te", "Ge", "Te", "Te", "Bi", "Bi", "Te", "Te"], "cell": [[8.853623, 0.0, 0.0], [-4.426812, 7.667464, 0.0], [0.0, 0.0, 32.207069]], "positions": [[3.795027, 0.726504, 7.003086], [5.692615, 1.091065, 8.638458], [3.786717, 0.736044, 10.517615], [3.163598, 4.02254, 7.0], [5.066432, 4.382586, 8.631093], [3.171179, 4.016102, 10.507355], [0.625372, 1.824069, 7.007812], [2.527176, 2.192107, 8.629115], [0.637695, 1.833489, 10.531795], [2.536227, 7.302125, 7.010308], [0.001544, 0.001011, 8.650552], [2.528922, 7.302082, 10.537996], [0.000122, 5.111628, 7.009995], [1.897652, 5.480712, 8.640573], [0.004106, 5.114393, 10.535672], [6.329679, 2.916333, 7.003864], [-0.631016, 3.287687, 8.644059], [6.32103, 2.914612, 10.521534], [-3.160284, 6.214688, 7.007723], [-1.26426, 6.570769, 8.642291], [-3.158382, 6.200858, 10.532773], [-1.918409, 4.004553, 19.794638], [0.314037, 2.724705, 21.436421], [6.943023, 1.446319, 18.143715], [6.949175, 1.446555, 23.513421], [0.307774, 2.722599, 16.072488], [-1.900714, 4.004146, 25.207069], [-1.898375, 4.015566, 14.36248], [2.50881, 3.995457, 19.798155], [4.736427, 2.725888, 21.437464], [2.523727, 1.453244, 18.138571], [2.52241, 1.4489, 23.511629], [4.739141, 2.72495, 16.070631], [2.525913, 4.004787, 25.206726], [2.508795, 4.001846, 14.379364], [0.300331, 0.165945, 19.80049], [-1.904612, 6.559433, 21.436663], [4.747935, 5.279005, 18.140202], [4.737736, 5.281505, 23.512553], [-1.906168, 6.557692, 16.065037], [0.312234, 0.170864, 25.206743], [0.306308, 0.167623, 14.356485], [4.729101, 0.166952, 19.79661], [2.524405, 6.560426, 21.436088], [0.307291, 5.281694, 18.140668], [0.310184, 5.281416, 23.514021], [2.522584, 6.563844, 16.07562], [4.739467, 0.170752, 25.20693], [4.756549, 0.164512, 14.366436]]}}, "notes_on_the_results": {"warnings": ["One barrier is too near zero for this method to settle the type of alignment.", "GeBi₂Te₄ isn't polar when free, but distorts in the stack. By our DFT code's single point on that sheet alone, the vacuum level then falls by 0.03 eV across it (7% of the smaller gap), from the first sheet's side to the second's. The dipole and the barriers leave that step out. It may be an artefact of relaxing a polar stack with no dipole correction."]}, "run_times": ["HSE06 bands of a free sheet in our DFT code, on 12×12 k-points (7 atoms): 44 s on 16 vCPUs (Intel Xeon).", "HSE06 bands of a free sheet with spin–orbit coupling in our DFT code, on 12×12 k-points (7 atoms): 2,138 s on 16 vCPUs (Intel Xeon).", "r²SCAN bands of a free sheet with spin–orbit coupling in our DFT code, on 24×24 k-points (7 atoms): 29 s on 16 vCPUs (Intel Xeon).", "single point in r²SCAN+rVV10, in our DFT code, 3 runs (21 to 49 atoms): 32 to 52 s each on 8 vCPUs (AMD EPYC)."]}